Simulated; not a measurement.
{"formula": "Sr3MgNb2O9", "space_group": "P-3m1", "property": "band gap under pressure", "method": {"name": "r²SCAN, from cells of slightly less and more volume with the shape and atoms relaxed, at 0 K", "program": "dft", "known_error": "In our tests of r²SCAN on nine mostly stiff crystals without moments, the gap's dE/d ln V was on average 1.0 eV from the measured one and its dE/dP 7 meV per GPa, though a soft crystal's error per GPa can be many times that."}, "notes": ["The remaining notes are on the crystal's structure and ground state.", "In a wide-gap oxide of Ti, V, Nb, Ta, Mo or W, the gap in r²SCAN is typically 0 to 15% below the measured edge of absorption, by our tests."], "values": {"gap_slope_with_pressure_meV_per_GPa": 7.3, "gap_slope_with_log_volume_eV": -1.1, "least_direct_gap_slope_with_log_volume_eV": -1.73, "hydrostatic_bulk_modulus_GPa": 151}, "structure": {"cell": {"a": 5.66, "c": 6.948}, "sites": [["Sr", "1a", 0, 0, 0], ["Sr", "2d", "1/3", "2/3", 0.3323], ["Mg", "1b", 0, 0, 0.5], ["Nb", "2d", "1/3", "2/3", 0.8189], ["O", "3e", 0.5, 0, 0], ["O", "6i", 0.169, 0.831, 0.6717]], "relaxed_in": "r²SCAN", "starting_structure": "a calculated one, made by putting other elements into a structure from the Materials Project or the Crystallography Open Database and relaxing it with the learned potential PET-OMat"}, "ground_state": {"method": "r²SCAN", "program": "dft", "energy_above_hull_meV_per_atom": 11, "band_gap_eV": 3.28, "magnetic_order": "none"}, "notes_on_the_results": {"notes": ["With 2% less and more volume (steps of 0.02 in ln V), and the shape and atoms relaxed, the pressure changes by +3.15 and −2.87 GPa, which is a bulk modulus of 151 GPa. Each 1% of volume changes a by 0.34% and c by 0.33%.", "The r²SCAN gap changes by +22 meV when squeezed and by −22 meV when stretched, so dE/d ln V is −1.10 eV and dE/dP is 7.3 meV per GPa.", "The least direct gap changes by +34 meV when squeezed and by −35 meV when stretched, so its dE/d ln V is −1.73 eV and its dE/dP is 11.5 meV per GPa.", "The remaining notes are on the crystal's structure and ground state.", "The crystal lies 11 meV per atom above another structure of this formula, one from our own calculations in space group P-3c1."]}, "run_times": {"this_property": ["r²SCAN relaxation in a fixed cell, 5 runs (15 atoms, 243 k-points): from 7 s (1 step) to 14 s (6 steps) on 16 vCPUs (AMD EPYC), summing to 53 s.", "r²SCAN single point with band energies, 3 runs (15 atoms, 4×4×4 k-mesh, bands at 52 k-points): 14 to 15 s each on 4 vCPUs (AMD EPYC), summing to 43 s.", "Together these used 17 vCPU-minutes."]}}